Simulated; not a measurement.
{"formula": "SrIn2Cl4", "space_group": "C2/m", "property": "spin–orbit splittings at the band edges", "method": {"name": "r²SCAN with spin–orbit coupling", "program": "dft", "known_error": "In our tests on 11 semiconductors with no atom heavier than tellurium, r²SCAN's split-off energies were typically 5% under the measured ones (in Carrier and Wei, arXiv:cond-mat/0403409), while its gaps are usually too narrow, and its spin splittings have had only one test against measurement (Sakano et al., arXiv:1205.3005)."}, "notes": ["The bands, and so the gap, were made self-consistent with spin–orbit coupling, with no atom moved.", "The crystal has an inversion, which with time reversal keeps every level twofold, so no band's spins are split.", "Coordinates of k are in the reciprocal axes of the conventional cell.", "The remaining notes are on the crystal's structure and ground state.", "The gap of a halide in r²SCAN+rVV10 is typically 25 to 35% too narrow, by our tests."], "structure": {"cell": {"a": 14.768, "b": 4.236, "c": 8.093, "beta": 117.23}, "sites": [["Sr", "2a", 0, 0, 0], ["In", "4i", 0.1348, 0, 0.5772], ["Cl", "4i", 0.2087, 0, 0.2839], ["Cl", "4i", 0.4699, 0, 0.2112]], "relaxed_in": "r²SCAN+rVV10", "starting_structure": "a calculated one from the Alexandria database"}, "values": {"r²SCAN_gap_without_the_coupling_eV": 2.87, "r²SCAN_gap_with_the_coupling_eV": 2.86, "valence_top_at": "near k = (0.01, 0.24, −0.01)", "conduction_bottom_at": "zone-boundary point k = (0, 0, 0.5)", "valence_spin_splitting_meV": 0, "valence_spin_splitting_coefficient_α_eV_Å": 0, "conduction_spin_splitting_meV": 0, "conduction_spin_splitting_coefficient_α_eV_Å": 0}, "ground_state": {"method": "r²SCAN+rVV10", "program": "dft", "energy_above_hull_meV_per_atom": 83, "magnetic_order": "none"}, "notes_on_the_results": {"notes": ["Without the coupling, neither edge is a threefold level that lies clear of the other bands, so no split-off energy is given.", "The remaining notes are on the crystal's structure and ground state.", "The crystal's relaxation began in space group P-1 with 7 atoms in the primitive cell, and ended within 0.03 Å of the higher symmetry of space group C2/m."]}, "run_times": {"this_property": ["r²SCAN single point, 2 runs (7 atoms): 5 s (48 k-points) and 29 s (200 k-points) on 4 vCPUs.", "r²SCAN single point with band energies (7 atoms, 48 k-points, bands at 170 k-points): 10 s on 16 vCPUs (Intel Xeon).", "r²SCAN single point with band energies, 2 runs (7 atoms, 48 k-points): 5 s (bands at 15 k-points) and 6 s (bands at 38 k-points) on 4 vCPUs (AMD EPYC).", "r²SCAN+SOC single point with band energies (7 atoms, 48 k-points, with a search for the band edges over many further k-points): 12 s on 16 vCPUs (Intel Xeon).", "Together these used 8.9 vCPU-minutes."]}}